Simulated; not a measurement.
{"formula": "Tl2WO4", "space_group": "P-3m1", "property": "dielectric response", "method": {"name": "r²SCAN perturbation theory, at 0 K", "program": "dft"}, "notes": ["The indices and the reflectance, at normal incidence, hold well below the gap and above the vibrations, and the polarisability is by Clausius and Mossotti's relation. A single permittivity is a mean over directions, and the single index and the reflectance follow from the mean electronic permittivity. The principal indices are listed lowest first, and the birefringence is their spread.", "Tensors have x along a and y in the plane of a and b, and a Born tensor is that of the atom at its site's listed position, with a row for each direction of the field. An element's sites are numbered in the structure's order.", "The listed frequencies are harmonic, at Γ and transverse, with each degenerate set given once, and a negative one is imaginary. Stability away from Γ wasn't calculated.", "The values leave out spin–orbit coupling.", "The remaining notes are on the crystal's structure and ground state.", "A real form can lie above another if it is made at high pressure or temperature. DFT can also misrank two forms, as r²SCAN puts rutile above anatase, and hcp Co above bcc.", "In a wide-gap oxide of Ti, V, Nb, Ta, Mo or W, the gap in r²SCAN is typically 0 to 15% below the measured edge of absorption, by our tests.", "With spin–orbit coupling a gap in r²SCAN is usually too narrow, so it needn't be nearer the real one than the gap without."], "caution": "Some of these results are doubtful; see the notes after them.", "values": {"static_permittivity": null, "electronic_permittivity": 3.99, "ionic_permittivity": null, "refractive_index": 2.0, "principal_refractive_indices": [1.995, 1.995, 2.006], "birefringence": 0.01, "reflectance_below_the_gap": 0.111, "electronic_polarisability_Å3_per_formula_unit": 16.7, "static_permittivity_tensor": null, "electronic_permittivity_tensor": [[3.98, 0, 0], [0, 3.98, 0], [0, 0, 4.02]], "born_charges_e": [{"site": "Tl1", "mean": 2.1, "tensor": [[1.67, 0, 0], [0, 1.67, 0], [0, 0, 2.96]]}, {"site": "Tl2", "mean": 1.79, "tensor": [[1.72, 0, 0], [0, 1.72, 0], [0, 0, 1.93]]}, {"site": "Tl3", "mean": 1.87, "tensor": [[1.65, 0, 0], [0, 1.65, 0], [0, 0, 2.33]]}, {"site": "W", "mean": 3.83, "tensor": [[3.92, 0, 0], [0, 3.92, 0], [0, 0, 3.63]]}, {"site": "O1", "mean": -1.87, "tensor": [[-0.75, 0, 0], [0, -0.75, 0], [0, 0, -4.11]]}, {"site": "O2", "mean": -1.92, "tensor": [[-2.74, 0.98, 0.78], [0.98, -1.6, -0.45], [0.68, -0.39, -1.43]]}], "infrared_active_frequencies_cm-1": [-32, 29, 31, 57, 67, 68, 98, 259, 300, 304, 798, 821, 940], "permittivity_that_each_adds": null, "other_optical_frequencies_cm-1": [-72, -69, 12, 48, 64, 94, 104, 294, 302, 337, 810, 815, 944], "highest_polar_longitudinal_frequency_cm-1": 942}, "measured": ["Measured on Tl2WO4 (phase not stated): refractive index 2.08 (at 589 nm)."], "structure": {"cell": {"a": 6.226, "c": 8.34}, "sites": [["Tl", "1a", 0, 0, 0], ["Tl", "1b", 0, 0, 0.5], ["Tl", "2d", "1/3", "2/3", 0.1805], ["W", "2d", "1/3", "2/3", 0.6826], ["O", "2d", "1/3", "2/3", 0.4683], ["O", "6i", 0.1786, 0.8214, 0.7566]], "relaxed_in": "r²SCAN", "starting_structure": "a calculated one from the Materials Project"}, "ground_state": {"method": "r²SCAN", "program": "dft", "energy_above_hull_meV_per_atom": 10, "magnetic_order": "none"}, "notes_on_the_results": {"notes": ["The static permittivity is too unsure to count as a result. A vibration at Γ is imaginary, at 72i cm⁻¹, so in r²SCAN the crystal would distort, unless zero-point motion or heat holds it. The ions' response holds only at a minimum. Moving the atoms along the vibration at 72i cm⁻¹ would lower the space group to P321. From the electrons and the real vibrations alone, the static permittivity would be 21.5 in the plane of a and b and 26.5 along c, with a mean of 23.2. That leaves out a polar vibration that came out imaginary or at zero, so a real crystal's value may be far higher for a field along that vibration's dipole.", "The lowest optical vibration's kinetic energy is 100% O, and the highest one's 100% O.", "By site, the lowest vibration's kinetic energy is 100% O2.", "The structure's symmetry forbids piezoelectricity.", "The remaining notes are on the crystal's structure and ground state.", "The crystal lies 10 meV per atom above another structure of this formula, one built by analogy with a form of Tl₂MoO₄, in space group C2."], "on_the_method": {"known_error": "In our tests against measurements, in r²SCAN, electronic permittivities under 5, in transition metals' compounds, were typically 10% off (4 crystals)."}}, "run_times": {"this_property": ["r²SCAN DFPT Γ-point phonons, permittivity and Born charges with their ground state (14 atoms, 36 k-points, further k-points of its own for the field's response): 51 s on 4 vCPUs (AMD EPYC 9R45)."]}}